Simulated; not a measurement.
{"formula": "Ag2BiF6", "space_group": "Pmn2_1", "property": "magnetic ground state among collinear orders", "method": {"name": "r²SCAN", "program": "dft", "known_error": "On oxides and halides that come out as metals without a U in our tests, it told rightly whether a magnet has a net moment or is an antiferromagnet in 25 of 44, and gave moments to 32 of 38 that have no magnetic order. Its competing phases and elements may have used one too. Put on one zero, their energies agreed within 0.13 meV per atom in nine of ten, but about one magnetic run in fifty ended in another state."}, "notes": ["The moments are spins alone, and a site's is that within a sphere whose radius is about 0.4 of its atom's shortest bond.", "A label such as F1 counts that element's sites, in the structure's order.", "The values with spin–orbit coupling rest on a further run, with no atom moved and the spins started along c. All the others leave it out.", "Without a U, r²SCAN can turn an insulating oxide or halide with moments into a metal.", "r²SCAN can give a metal moments that are too large, or that the real one lacks, and can choose the wrong order."], "caution": "Some of these results are doubtful; see the notes after them.", "values": {"magnetic_order": "ferromagnetic", "kind_of_order_is_decided_in_this_method": false, "net_moment_μB_per_formula_unit": 1.0, "magnetisation_T": 0.085, "site_moments_μB": {"Ag": 0.32, "F1": 0.09, "F3": 0.03, "F4": 0.09}, "spin_polarisation_at_fermi_level_percent": -100, "whole_band_gap_of_the_insulating_spin_eV": 4.06, "with_spin_orbit": {"sizes_of_spin_moments_μB": {"Ag": 0.32}, "net_spin_moment_μB_per_formula_unit": 0.98}, "without_it_on_the_same_k_points": {"sizes_of_spin_moments_μB": {"Ag": 0.32}, "net_spin_moment_μB_per_formula_unit": 1.0}, "list_of_orders": [{"order": "parallel spins", "energy_meV_per_magnetic_atom": 0}, {"order": "spins opposed in none of the Ag–Ag pairs at 3.82 Å, none at 3.95 Å and all at 4.08 Å", "energy_meV_per_magnetic_atom": 3.2}, {"order": "spins opposed in none of the Ag–Ag pairs at 3.82 Å, all at 3.95 Å and none at 4.08 Å", "energy_meV_per_magnetic_atom": 11.8}, {"order": "spins opposed in half of the Ag–Ag pairs at 3.82 Å, none at 3.95 Å and half at 4.08 Å", "energy_meV_per_magnetic_atom": 15.5}, {"order": "spins opposed in all of the Ag–Ag pairs at 3.82 Å, none at 3.95 Å and none at 4.08 Å", "energy_meV_per_magnetic_atom": 25}]}, "structure": {"cell": {"a": 11.556, "b": 5.563, "c": 4.252}, "sites": [["Ag", "4b", 0.1709, 0.2333, 0], ["Bi", "2a", 0, 0.721, 0.4433], ["F", "2a", 0, 0.397, 0.1005], ["F", "2a", 0, 0.8909, 0.9265], ["F", "4b", 0.1525, 0.4958, 0.5962], ["F", "4b", 0.167, 0.9709, 0.3962]], "relaxed_in": "r²SCAN", "starting_structure": "a calculated one from the Alexandria database"}, "ground_state": {"method": "r²SCAN", "program": "dft", "energy_above_hull_meV_per_atom": 31}, "notes_on_the_results": {"notes": ["By their coarse meshes of k-points, the list's energies can be several meV off.", "The polarisation is averaged over about 0.1 eV, and is negative since it favours the minority spin.", "The crystal's relaxation began in space group P4_2/mnm with 18 atoms in the primitive cell, and didn't keep that symmetry.", "The magnetic order is undecided, since the lowest states are too close to rank with confidence. One of them has opposed spins and no net moment, and the values are for another.", "No state is clearly lower than this one, of those found from 27 collinear starts. The list's distances and energies, per Ag, are from rougher runs with fewer k-points, on one structure close to the final one. With the two compared states relaxed and with the full k-points, the best other state lies 0.6 meV per Ag lower. That is so slight that parallel spins are shown by convention. With the full k-points, and relaxed, the order of another kind that might have come closest (at +3.2 in the rougher runs) lies 0.6 meV per Ag below this state. The list leaves out further states, from +22 up.", "Parallel spins gain 152 meV per Ag by a distortion that changes the crystal's symmetry, to which an opposed order led, and the comparison allows for that.", "It is a half-metal, with its gap in the majority spin."]}}